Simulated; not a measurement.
{"formula": "La2IrPdAs2O2", "space_group": "P-4m2", "property": "Mössbauer parameters", "of": {"nucleus": "193Ir"}, "method": {"name": "r²SCAN", "program": "dft", "known_error": "These runs use's own PAW data, which differ from the ground state's."}, "notes": ["Spin–orbit coupling is left out, which can move the gradients at and beside Ir. In our tests it moved some heavy elements' by next to nothing, and Bi's in Bi₂Se₃ by over half."], "values": {"sites": {"Ir": {"isomer_shift_mm_per_s": -0.56, "quadrupole_splitting_mm_per_s": 0.34, "Vzz_1e21_V_per_m2": 2.17, "asymmetry": 0, "Vzz_axis": "along c"}}}, "structure": {"cell": {"a": 4.193, "c": 8.443}, "sites": [["La", "2g", 0, 0.5, 0.3618], ["Ir", "1a", 0, 0, 0], ["Pd", "1b", 0.5, 0.5, 0], ["As", "2g", 0, 0.5, 0.8451], ["O", "1c", 0.5, 0.5, 0.5], ["O", "1d", 0, 0, 0.5]], "relaxed_in": "r²SCAN", "starting_structure": "a calculated one from the Open Quantum Materials Database"}, "ground_state": {"method": "r²SCAN", "program": "dft", "energy_above_hull_meV_per_atom": 29, "magnetic_order": "none"}, "notes_on_the_results": {"notes": ["The parameters are for atoms at rest. Velocities are for the γ ray of 73 keV. The splitting has the sign of eQVzz, for the ground level's tabulated quadrupole moment Q of +751 mb (Stone, IAEA, INDC(NDS)-0833, 2021).", "By Löwdin's projections in the DFT code, Ir's d orbitals hold 8.11 electrons, and dxy + dx²−y² − (dxz + dyz)/2 − dz² is −0.13, with z along the axis of Vzz. These counts move charge from anions to cations, so they compare only between sites with like neighbours, and to about 0.03 electron. A positive imbalance makes Vzz more positive, but uneven p orbitals, which aren't counted, often outweigh it.", "The isomer shift is against Ir metal, from the density at the nucleus by a straight line that is fitted to the measured shifts of 7 sites. So few sites make the known error itself unsure, and five of them are complex ions, which we calculated in salts of our own choice."]}, "run_times": {"this_property": ["r²SCAN single point with electric field gradients (8 atoms, 2,700 k-points): 1.9 min on 4 vCPUs (Intel Xeon).", "r²SCAN single point with electric field gradients on a coarser k-mesh as a check (8 atoms, 1,210 k-points): 40 s on 4 vCPUs (Intel Xeon).", "r²SCAN single point (8 atoms, 576 k-points): 35 s on 4 vCPUs (AMD EPYC).", "Together these used 12 vCPU-minutes."]}}